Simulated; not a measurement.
{"series": "on α-cristobalite SiO₂(101) with 4.9 single silanols per nm²: first B(NMe₂)₃ binds at O–H and loses NMe₂ as HNMe₂; and in this step HY replaces the grafted group's NMe₂ with Y, releasing HNMe₂", "what_changes": "the molecule HY", "about": "These values are gathered from the members' own records, and the series may have further members that aren't given here. A pair of members is compared in the methods that have both. The methods disagree on it if two put it in opposite orders, each by more than any stated margin, and it's otherwise too close to tell if one is within that margin. Signs are counted likewise. A percentage is null where the mean size is within the margin. Agreement between methods doesn't show that they're right.", "quantities": [{"quantity": "the adsorption energy, in eV", "methods_and_checks": [{"for": ["H₂O"], "about": "Plane-wave PAW DFT on slabs in VASP 6.6.1, with no zero-point terms. A learned potential proposed the structures, r²SCAN+rVV10 converged them, and any other method is a single point on those. This sort of step missed our check against measurements. Against 4 measured apparent activation energies, of silanes with silica's OH and of water with Al–CH₃, with zero-point terms added, r²SCAN+rVV10 was off by 0.27 eV on average (31% of their mean size), and too low in 2. On the same structures the error was 0.26 eV (30%) in HSE06-D3(BJ), 0.28 eV (33%) in rev-vdW-DF2, 0.48 eV (56%) in RPBE. Of 5 differences over 0.3 eV between those cases, r²SCAN+rVV10 had the right sign in 3, and was off by 0.45 eV (55%) on average. One reference was measured in supercritical CO₂, and one is our slope through two measured rates. No barrier of a metal precursor, or on a nitride, was checked. As a rough test of energies, one molecule's ligand exchanges in r²SCAN+rVV10 released this share of a whole cycle's measured heat, which includes the film's condensation: 72% for Al₂O₃. These checks, and any counts of repeated searches, are from calculations in our DFT code, another code. On our DFT code's structures for 81 cases, VASP's barriers and energies differed from that code's by a mean 0.016 eV in r²SCAN+rVV10 (1.4% of their mean size), by 0.009 eV or less in HSE06-D3(BJ) and RPBE (under 1%), and by 0.031 eV in rev-vdW-DF2 (3%). In the 38 quickest of 64 cases that were repeated whole, r²SCAN+rVV10's values differed by a median 0.013 eV (1%). But three of those searches ended with another path or site, and had values up to fourfold, or 1.5 eV, apart. RPBE has no dispersion term, so can put a state that dispersion binds, as it does a large adsorbed molecule, far too high. The methods' agreement is therefore also counted without it. A value “on a cluster” is a hybrid's on the slab, corrected to the named method on a cluster that is cut from it, and so isn't independent of that hybrid's."}, {"for": ["NH₃"], "about": "Plane-wave PAW DFT on slabs in VASP 6.6.1, with no zero-point terms. A learned potential proposed the structures, r²SCAN+rVV10 converged them, and any other method is a single point on those. This sort of step missed our check against measurements. Against 4 measured apparent activation energies, of silanes with silica's OH and of water with Al–CH₃, with zero-point terms added, r²SCAN+rVV10 was off by 0.27 eV on average (31% of their mean size), and too low in 2. On the same structures the error was 0.26 eV (30%) in HSE06-D3(BJ), 0.28 eV (33%) in rev-vdW-DF2, 0.48 eV (56%) in RPBE. Of 5 differences over 0.3 eV between those cases, r²SCAN+rVV10 had the right sign in 3, and was off by 0.45 eV (55%) on average. One reference was measured in supercritical CO₂, and one is our slope through two measured rates. No barrier of a metal precursor, or on a nitride, was checked. As a rough test of energies, one molecule's ligand exchanges in r²SCAN+rVV10 released this share of a whole cycle's measured heat, which includes the film's condensation: 72% for Al₂O₃. These checks, and any counts of repeated searches, are from calculations in our DFT code, another code. On our DFT code's structures for 81 cases, VASP's barriers and energies differed from that code's by a mean 0.016 eV in r²SCAN+rVV10 (1.4% of their mean size), by 0.009 eV or less in HSE06-D3(BJ) and RPBE (under 1%), and by 0.031 eV in rev-vdW-DF2 (3%). In the 38 quickest of 64 cases that were repeated whole, r²SCAN+rVV10's values differed by a median 0.013 eV (1%). But three of those searches ended with another path or site, and had values up to fourfold, or 1.5 eV, apart. RPBE has no dispersion term, so can put a state that dispersion binds, as it does a large adsorbed molecule, far too high. The methods' agreement is therefore also counted without it."}], "members": [{"member": "H₂O", "note": "Its own record lists a doubt.", "r²SCAN+rVV10": -0.77, "CCSD(T) on a cluster": -0.7, "HSE06-D3(BJ)": -0.74, "rev-vdW-DF2": -0.74, "RPBE": -0.46, "ωB97M-V on a cluster": -0.72}, {"member": "NH₃", "note": "Its own record lists a doubt.", "r²SCAN+rVV10": -0.66, "HSE06-D3(BJ)": -0.68, "rev-vdW-DF2": -0.67, "RPBE": -0.46}], "agreement": {"margin": 0.03, "all methods but CCSD(T) on a cluster and RPBE and ωB97M-V on a cluster": {"on_each_member's_sign": {"agree": 2, "disagree": 0}, "on_each_pair's_order": {"agree": 1, "disagree": 0}}, "all methods": {"on_each_member's_sign": {"agree": 2, "disagree": 0}, "on_each_pair's_order": {"agree": 0, "disagree": 0, "too_close_to_tell": 1}}, "HSE06-D3(BJ) against r²SCAN+rVV10": {"on_each_member's_sign": {"agree": 2, "disagree": 0}, "on_each_pair's_order": {"agree": 1, "disagree": 0}, "mean_difference": 0.005, "mean_absolute_difference_as_percent_of_the_mean_size": 3.5, "mean_absolute_difference_in_changes_between_members_as_percent_of_their_mean_size": 45.5}, "rev-vdW-DF2 against r²SCAN+rVV10": {"on_each_member's_sign": {"agree": 2, "disagree": 0}, "on_each_pair's_order": {"agree": 1, "disagree": 0}, "mean_difference": 0.01, "mean_absolute_difference_as_percent_of_the_mean_size": 2.8, "mean_absolute_difference_in_changes_between_members_as_percent_of_their_mean_size": 36.4}, "RPBE against r²SCAN+rVV10": {"on_each_member's_sign": {"agree": 2, "disagree": 0}, "on_each_pair's_order": {"agree": 0, "disagree": 0, "too_close_to_tell": 1}, "mean_difference": 0.255, "mean_absolute_difference_as_percent_of_the_mean_size": 35.7, "mean_absolute_difference_in_changes_between_members_as_percent_of_their_mean_size": 100.0}}}, {"quantity": "the reaction energy, in eV", "methods_and_checks": [{"for": ["H₂O"], "about": "Plane-wave PAW DFT on slabs in VASP 6.6.1, with no zero-point terms. A learned potential proposed the structures, r²SCAN+rVV10 converged them, and any other method is a single point on those. This sort of step missed our check against measurements. Against 4 measured apparent activation energies, of silanes with silica's OH and of water with Al–CH₃, with zero-point terms added, r²SCAN+rVV10 was off by 0.27 eV on average (31% of their mean size), and too low in 2. On the same structures the error was 0.26 eV (30%) in HSE06-D3(BJ), 0.28 eV (33%) in rev-vdW-DF2, 0.48 eV (56%) in RPBE. Of 5 differences over 0.3 eV between those cases, r²SCAN+rVV10 had the right sign in 3, and was off by 0.45 eV (55%) on average. One reference was measured in supercritical CO₂, and one is our slope through two measured rates. No barrier of a metal precursor, or on a nitride, was checked. As a rough test of energies, one molecule's ligand exchanges in r²SCAN+rVV10 released this share of a whole cycle's measured heat, which includes the film's condensation: 72% for Al₂O₃. These checks, and any counts of repeated searches, are from calculations in our DFT code, another code. On our DFT code's structures for 81 cases, VASP's barriers and energies differed from that code's by a mean 0.016 eV in r²SCAN+rVV10 (1.4% of their mean size), by 0.009 eV or less in HSE06-D3(BJ) and RPBE (under 1%), and by 0.031 eV in rev-vdW-DF2 (3%). In the 38 quickest of 64 cases that were repeated whole, r²SCAN+rVV10's values differed by a median 0.013 eV (1%). But three of those searches ended with another path or site, and had values up to fourfold, or 1.5 eV, apart. RPBE has no dispersion term, so can put a state that dispersion binds, as it does a large adsorbed molecule, far too high. The methods' agreement is therefore also counted without it. A value “on a cluster” is a hybrid's on the slab, corrected to the named method on a cluster that is cut from it, and so isn't independent of that hybrid's."}, {"for": ["NH₃"], "about": "Plane-wave PAW DFT on slabs in VASP 6.6.1, with no zero-point terms. A learned potential proposed the structures, r²SCAN+rVV10 converged them, and any other method is a single point on those. This sort of step missed our check against measurements. Against 4 measured apparent activation energies, of silanes with silica's OH and of water with Al–CH₃, with zero-point terms added, r²SCAN+rVV10 was off by 0.27 eV on average (31% of their mean size), and too low in 2. On the same structures the error was 0.26 eV (30%) in HSE06-D3(BJ), 0.28 eV (33%) in rev-vdW-DF2, 0.48 eV (56%) in RPBE. Of 5 differences over 0.3 eV between those cases, r²SCAN+rVV10 had the right sign in 3, and was off by 0.45 eV (55%) on average. One reference was measured in supercritical CO₂, and one is our slope through two measured rates. No barrier of a metal precursor, or on a nitride, was checked. As a rough test of energies, one molecule's ligand exchanges in r²SCAN+rVV10 released this share of a whole cycle's measured heat, which includes the film's condensation: 72% for Al₂O₃. These checks, and any counts of repeated searches, are from calculations in our DFT code, another code. On our DFT code's structures for 81 cases, VASP's barriers and energies differed from that code's by a mean 0.016 eV in r²SCAN+rVV10 (1.4% of their mean size), by 0.009 eV or less in HSE06-D3(BJ) and RPBE (under 1%), and by 0.031 eV in rev-vdW-DF2 (3%). In the 38 quickest of 64 cases that were repeated whole, r²SCAN+rVV10's values differed by a median 0.013 eV (1%). But three of those searches ended with another path or site, and had values up to fourfold, or 1.5 eV, apart. RPBE has no dispersion term, so can put a state that dispersion binds, as it does a large adsorbed molecule, far too high. The methods' agreement is therefore also counted without it."}], "members": [{"member": "H₂O", "note": "Its own record lists a doubt.", "r²SCAN+rVV10": -0.58, "HSE06-D3(BJ)": -0.55, "rev-vdW-DF2": -0.53, "RPBE": -0.99}, {"member": "NH₃", "note": "Its own record lists a doubt.", "r²SCAN+rVV10": -0.26, "HSE06-D3(BJ)": -0.28, "rev-vdW-DF2": -0.26, "RPBE": -0.68}], "agreement": {"margin": 0.03, "all methods but RPBE": {"on_each_member's_sign": {"agree": 2, "disagree": 0}, "on_each_pair's_order": {"agree": 1, "disagree": 0}}, "all methods": {"on_each_member's_sign": {"agree": 2, "disagree": 0}, "on_each_pair's_order": {"agree": 1, "disagree": 0}}, "HSE06-D3(BJ) against r²SCAN+rVV10": {"on_each_member's_sign": {"agree": 2, "disagree": 0}, "on_each_pair's_order": {"agree": 1, "disagree": 0}, "mean_difference": 0.005, "mean_absolute_difference_as_percent_of_the_mean_size": 6.0, "mean_absolute_difference_in_changes_between_members_as_percent_of_their_mean_size": 15.6}, "rev-vdW-DF2 against r²SCAN+rVV10": {"on_each_member's_sign": {"agree": 2, "disagree": 0}, "on_each_pair's_order": {"agree": 1, "disagree": 0}, "mean_difference": 0.025, "mean_absolute_difference_as_percent_of_the_mean_size": 6.0, "mean_absolute_difference_in_changes_between_members_as_percent_of_their_mean_size": 15.6}, "RPBE against r²SCAN+rVV10": {"on_each_member's_sign": {"agree": 2, "disagree": 0}, "on_each_pair's_order": {"agree": 1, "disagree": 0}, "mean_difference": -0.415, "mean_absolute_difference_as_percent_of_the_mean_size": 98.8, "mean_absolute_difference_in_changes_between_members_as_percent_of_their_mean_size": 3.1}}}]}